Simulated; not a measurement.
{"formula": "Bi2ZnB2O7", "space_group": "Pba2", "property": "a calculation that gave no result", "of": {"calculation": "a switching path"}, "method": {"name": "a switching path, for the crystal as relaxed in r²SCAN", "program": "The DFT code for the ground state"}, "notes": ["The remaining notes are on the crystal's structure and ground state.", "With spin–orbit coupling a gap in r²SCAN is usually too narrow, so it needn't be nearer the real one than the gap without."], "caution": "The crystal's structure or ground state is in some doubt; see the notes after the results.", "structure": {"cell": {"a": 10.832, "b": 11.007, "c": 4.903}, "sites": [["Bi", "4c", 0.0155, 0.1873, 0], ["Bi", "4c", 0.1801, 0.5326, -0.0025], ["Zn", "4c", 0.241, 0.2597, 0.5087], ["B", "4c", 0.0151, 0.6271, 0.4552], ["B", "4c", 0.1158, 0.9801, 0.495], ["O", "2a", 0, 0, 0.6196], ["O", "2b", 0, 0.5, 0.3651], ["O", "4c", 0.0214, 0.6411, 0.751], ["O", "4c", 0.086, 0.298, 0.3315], ["O", "4c", 0.1306, 0.672, 0.3134], ["O", "4c", 0.1346, 0.0233, 0.2399], ["O", "4c", 0.198, 0.9157, 0.6429], ["O", "4c", 0.2, 0.175, 0.8421]], "relaxed_in": "r²SCAN", "starting_structure": "a measured one from the Crystallography Open Database"}, "ground_state": {"method": "r²SCAN", "program": "dft", "energy_above_hull_meV_per_atom": 0, "magnetic_order": "none"}, "notes_on_the_results": {"notes": ["The polarisation would be the change from a reference, a non-polar structure halfway to the reversed crystal, and each near one that DFT was given couldn't be relaxed, or changed too far as it relaxed. The search went on to far references, which take a large shear, or a shift of over 1.2 Å for some atom or 0.56 Å as a root mean square. Their paths' values are printed only for comparison, since a real crystal may well not switch by so long a route. A far one, in space group Pban, lies 190 meV per atom above the crystal. Its unrelaxed path's barrier is 333 meV per atom, and it carries 16.3 μC/cm². A far one, in space group Pcca, lies 113 meV per atom above the crystal. Its unrelaxed path's barrier is 462 meV per atom, and it carries 16.3 μC/cm². Of six far references that were found, DFT was given only the two that a learned potential, PET-OMat, chose after relaxing each itself. No value here is the potential's.", "The remaining notes are on the crystal's structure and ground state.", "The ground state's band edges weren't searched for again with spin–orbit coupling, so its gap with that may be too wide.", "Without spin–orbit coupling, a wide gap in r²SCAN of an oxide of Bi is typically within about 10% of the measured edge of absorption."]}, "run_times": {"this_calculation": ["r²SCAN relaxation, 7 runs (48 atoms, 16 k-points): from 13 s (2 steps) to 72 s (20 steps) on 16 vCPUs (AMD EPYC), summing to 4.3 min.", "r²SCAN single point, 4 runs (48 atoms): from 17 s (72 k-points) to 36 s (64 k-points) on 16 vCPUs (AMD EPYC), summing to 91 s.", "The learned potential PET-OMat, screening of polarisation-switching paths (48 atoms, 6 paths): 1.9 min on 4 vCPUs (AMD EPYC).", "r²SCAN single point with band energies, 5 runs (48 atoms, 16 k-points): from 12 s (bands at 4 k-points) to 28 s (bands at 54 k-points) on 16 vCPUs (AMD EPYC), summing to 93 s.", "r²SCAN single point with Berry-phase polarisation, 21 runs (48 atoms, 45 k-points): 1.8 to 3.4 min each on 16 vCPUs, summing to 53 min.", "Together these used 16 vCPU-hours."]}}